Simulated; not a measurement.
{"formula": "K3CeSb2Te6", "space_group": "C2/m", "property": "a calculation that gave no result", "of": {"calculation": "an absorption spectrum", "settings": {"gap": "HSE06", "wavelength": 589, "thickness": 500}}, "method": {"name": "an absorption spectrum, for the crystal as relaxed in r²SCAN+rVV10", "program": "dft"}, "notes": ["The remaining notes are on the crystal's structure and ground state.", "r²SCAN leaves the 4f electron of trivalent Ce at the Fermi level, which can make an insulator a metal. A partly filled 4f shell has several states in r²SCAN, and a calculation can end in one that is up to 0.1 eV per atom above the lowest.", "With spin–orbit coupling a gap in r²SCAN+rVV10 is usually too narrow, so it needn't be nearer the real one than the gap without.", "r²SCAN+rVV10 can choose the wrong magnetic order, or give one to a crystal that really has none."], "caution": "The crystal's structure or ground state is in some doubt; see the notes after the results.", "structure": {"cell": {"a": 7.846, "b": 13.594, "c": 8.527, "beta": 107.91}, "sites": [["K", "2a", 0, 0, 0], ["K", "4g", 0, 0.3357, 0], ["Ce", "2d", 0, 0.5, 0.5], ["Sb", "4h", 0, 0.1672, 0.5], ["Te", "4i", 0.2266, 0, 0.7113], ["Te", "8j", 0.2428, 0.328, 0.712]], "relaxed_in": "r²SCAN+rVV10", "starting_structure": "a calculated one from the Alexandria database"}, "ground_state": {"method": "r²SCAN+rVV10", "program": "dft", "energy_above_hull_meV_per_atom": 8, "magnetic_order": "ferromagnetic", "kind_of_order_is_decided_in_this_method": false}, "notes_on_the_results": {"notes": ["The electrons settled in another state when the spectrum was calculated.", "The remaining notes are on the crystal's structure and ground state.", "The magnetic order is undecided, since the lowest states are too close to rank with confidence.", "The magnetic order is in doubt, since the runs that ranked the orders may have filled the orbitals differently.", "Beside the open 4f shell of trivalent Ce, the gap in r²SCAN+rVV10 usually opens at the 4f levels, and one of this size was typically a third of HSE06's in our tests."]}, "run_times": {"this_calculation": ["r²SCAN+rVV10 single point with independent-particle optics (12 atoms, 100 k-points, 86 empty bands, k·p interpolation between the k-points, spin-polarised): 28 min on 16 vCPUs (Intel Xeon)."]}}